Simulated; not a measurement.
{"formula": "Ca4AuInN2", "space_group": "Amm2", "property": "relaxed structure and formation energy", "method": {"name": "r²SCAN", "program": "dft", "known_error": "On compounds other than oxides and halides in our tests, it missed measured formation enthalpies by 0.06 eV per atom and volumes by 1.6% on average. Its competing phases and elements may have used any of our builds. Put on one zero, their energies agreed within 0.13 meV per atom in nine of ten, but about one magnetic run in fifty ended in another state."}, "notes": ["A learned potential took the relaxation's first steps, and DFT finished it. No distortion of lower symmetry was looked for, except any that an order of spins or orbitals brings, so the crystal may be unstable against one.", "The values with spin–orbit coupling rest on a further run, with no atom moved. All the others leave it out.", "The hull is built from a list of measured and predicted phases of these elements, in the same method. Most of those were relaxed by a learned potential and then loosely by DFT, which in a few left the potential's cell as it was.", "In our tests the cohesive energies of 22 transition metals missed by 0.4 eV per atom on average, and a compound carries its elements' errors in proportion.", "The states at the Fermi level are averaged over about 0.1 eV.", "A label such as Ca1 counts that element's sites, in the structure's order.", "The formation energy is relative to fcc Ca, fcc Au, tetragonal In and N₂ molecules.", "Our list of phases has no other structure of this formula, so none was compared."], "values": {"formation_energy_eV_per_atom": -0.852, "energy_above_hull_meV_per_atom": 30, "cohesive_energy_eV_per_atom": 3.82, "band_gap_eV": 0.0, "states_at_fermi_level_per_eV_per_atom": 0.22, "unenhanced_sommerfeld_coefficient_mJ_per_K2_per_mol_of_atoms": 0.52, "density_g_per_cm3": 4.95, "volume_Å3_per_atom": 20.95, "magnetic_order": "none", "formation_energy_with_spin_orbit_eV_per_atom": -0.852, "band_gap_with_spin_orbit_eV": 0.0, "states_at_fermi_level_with_spin_orbit_per_eV_per_atom": 0.21, "dimensions_of_bonding": 3, "is_polar": true, "nearest_neighbours_Å": {"Ca–N": 2.37, "Au–In": 2.77}, "neighbours": {"Ca1": "4 N (2 at 2.41 and 2 at 2.51 Å), 11 Ca at 3.22 to 3.64 Å and 1 Au at 3.56 Å", "Ca2": "2 N at 2.37 Å (96° apart), 1 Ca at 3.22 Å, 2 Au at 3.30 Å and 4 In at 3.42 Å", "Ca3": "2 N at 2.38 Å (96° apart), 1 Ca at 3.24 Å, 2 In at 3.32 Å and 4 Au at 3.42 Å", "Ca4": "4 N (2 at 2.41 and 2 at 2.51 Å), 11 Ca at 3.24 to 3.63 Å and 1 In at 3.53 Å", "Au": "2 In at 2.77 Å (127° apart), 7 Ca (2 at 3.30, 4 at 3.42 and 1 at 3.56 Å) and 2 Au at 3.53 Å", "In": "2 Au at 2.77 Å (127° apart), 7 Ca (2 at 3.32, 4 at 3.42 and 1 at 3.53 Å) and 2 In at 3.53 Å", "N1 and N2": "6 Ca at 2.37 to 2.51 Å [NCa₆ octahedron, angles 84 to 96°]"}, "lowest_mixture_of_other_formulas": [{"formula": "Ca3N2", "space_group": "Ia-3", "share_of_atoms": 0.625, "formation_energy_eV_per_atom": -0.953, "structure_is_from": "the Materials Project"}, {"formula": "CaAuIn", "space_group": "Pnma", "share_of_atoms": 0.375, "formation_energy_eV_per_atom": -0.765, "structure_is_from": "the Materials Project"}], "energy_above_that_mixture_meV_per_atom": 30}, "structure": {"cell": {"a": 4.957, "b": 3.532, "c": 19.15}, "sites": [["Ca", "2a", 0, 0, 0], ["Ca", "2a", 0, 0, 0.1682], ["Ca", "2b", 0.5, 0, 0.3961], ["Ca", "2b", 0.5, 0, 0.565], ["Au", "2a", 0, 0, 0.814], ["In", "2b", 0.5, 0, 0.7492], ["N", "2a", 0, 0, 0.5855], ["N", "2b", 0.5, 0, 0.979]], "relaxed_in": "r²SCAN", "before_relaxation": {"source": "a calculated one from the Open Quantum Materials Database", "space_group": "Amm2", "cell": {"a": 4.967, "b": 3.514, "c": 19.283}, "sites": [["Ca", "2a", 0, 0, 0], ["Ca", "2a", 0, 0, 0.1681], ["Ca", "2b", 0.5, 0, 0.3968], ["Ca", "2b", 0.5, 0, 0.5655], ["Au", "2a", 0, 0, 0.8172], ["In", "2b", 0.5, 0, 0.7485], ["N", "2a", 0, 0, 0.5859], ["N", "2b", 0.5, 0, 0.9798]]}}, "notes_on_the_results": {"notes": ["Through their 4 N, Ca1 and Ca4 each share edges with 5 Ca, and corners with 10 Ca (Ca–N–Ca 94 to 179°). Through their 2 N, Ca2 and Ca3 each share an edge with 1 Ca, and corners with 8 Ca (Ca–N–Ca 96 to 179°). That count leaves out Au and In.", "No moments survive from a start with parallel spins. The first, coarse run had moments, which died in the relaxation.", "It has no gap, as the valence and conduction bands overlap, by at least 0.54 eV.", "With spin–orbit coupling it has no gap, as the valence and conduction bands overlap by at least 0.53 eV. Without it there is none, as they overlap by at least 0.54 eV. The two overlaps come from different k-points, so a change in them needn't all be the coupling's."]}, "run_times": {"relaxation_and_ground_state": ["The learned potential PET-MAD, first guess at the structure, which DFT may not use (8 atoms): 8 s on 4 vCPUs (AMD EPYC).", "r²SCAN single point, 4 runs (8 atoms): from 12 s (200 k-points, light settings) to 31 s (560 k-points) on 4 vCPUs (AMD EPYC), summing to 84 s.", "r²SCAN relaxation (8 atoms, 288 k-points, spin-polarised, 6 steps): 32 s on 16 vCPUs (AMD EPYC).", "r²SCAN single point with band energies, 2 runs (8 atoms, 336 k-points): 12 s (bands at 239 k-points) and 28 s (bands at 761 k-points) on 16 vCPUs (AMD EPYC).", "r²SCAN single point with band energies, 2 runs (8 atoms, 336 k-points): 18 s (bands at 31 k-points) and 20 s (bands at 35 k-points) on 4 vCPUs (AMD EPYC).", "r²SCAN single point with density of states (8 atoms, 120 k-points, 960-point k-mesh for the density of states): 34 s on 4 vCPUs (AMD EPYC).", "r²SCAN+SOC single point with density of states (8 atoms, 120 k-points, 960-point k-mesh for the density of states): 37 s on 16 vCPUs (AMD EPYC).", "r²SCAN+SOC single point with band energies (8 atoms, 120 k-points, bands at 12 k-points): 15 s on 16 vCPUs (AMD EPYC).", "Together these used 44 vCPU-minutes."]}}